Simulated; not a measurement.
{"formula": "MgTiIrAl", "space_group": "F-43m", "property": "surface energy and band edges", "of": {"face": "(1 0 0)", "terminations": ["half a plane of TiAl, with MgIr at 1.55 Å beneath it as cut", "half a plane of TiAl, with MgIr at 1.55 Å beneath it as cut"]}, "method": {"name": "r²SCAN on a slab, with HSE06 for the band edges that are marked so", "program": "dft", "known_error": "In our tests on ten faces, ionisation energies were on average 0.4 eV off in HSE06 and 0.8 in r²SCAN, and up to 1.1 and 1.7 too low (MgO), and seven faces' affinities 0.3 and 0.4 eV off on average, and up to 0.9 and 1.2; the surface energy is untested."}, "notes": ["The band edges given are the crystal's own.", "The surface stress is rough: in our test on one face of a metal, it went from 0.8 to 1.9 N/m with the mesh and the thickness.", "The cut leaves half of one plane on each side, and a face that ends in a whole plane can have very different values.", "The cut breaks 20.7 Ti–Al (3.11 Å), 10.4 Ir–Al (2.69 Å), 10.4 Mg–Al (2.69 Å), 10.4 Mg–Ir (3.11 Å), 10.4 Mg–Ti (2.69 Å) and 10.4 Ti–Ir (2.69 Å) bonds per nm², for the two new faces together.", "The slab's two sides end in the same planes, but their atoms may lie differently, so its energy and stress are their means, and any pair of numbers has one for each.", "The slab is bare and stoichiometric. A learned potential (PET-OMat) chose its cut and starting positions, from which r²SCAN relaxed it, with its middle held. A reconstruction may have been missed.", "The values leave out spin–orbit coupling.", "The remaining notes are on the crystal's structure and ground state.", "In an intermetallic compound, boride, carbide or silicide of a transition metal, the gap in r²SCAN can be too wide as well as too narrow."], "caution": "Some of these results are doubtful; see the notes after them.", "values": {"mean_surface_energy_J_per_m2": 1.93, "ionisation_energy_eV": [3.89, 3.65], "electron_affinity_eV": [2.78, 2.55], "ionisation_energy_hse06_eV": [3.93, 3.64], "electron_affinity_hse06_eV": [2.31, 2.01], "work_function_eV": [3.73, 3.49], "mean_tensile_surface_stress_averaged_over_directions_N_per_m": 2.5, "outer_atoms_move_out_from_slab_middle_A": [{"Ti": -1.35, "Al": -0.09}, {"Ti": -0.33, "Al": -0.39}]}, "structure": {"cell": {"a": 6.215}, "sites": [["Mg", "4a", 0, 0, 0], ["Ti", "4c", 0.25, 0.25, 0.25], ["Ir", "4b", 0.5, 0.5, 0.5], ["Al", "4d", 0.75, 0.75, 0.75]], "relaxed_in": "r²SCAN", "starting_structure": "a calculated one from the Open Quantum Materials Database", "slab": {"atoms": 56, "thickness_A": 21.8, "surface_cell": {"a": 4.39, "b": 8.79, "gamma": 90.0}}}, "ground_state": {"method": "r²SCAN", "program": "dft", "energy_above_hull_meV_per_atom": 7, "magnetic_order": "none"}, "notes_on_the_results": {"notes": ["Relaxing forms new Ti–Ti bonds of 2.89 Å.", "It moves Mg atoms by up to 2.5 Å, so the values are of a face that has rearranged, and may no longer end as it was cut.", "The slab has no gap, because its faces have states of their own or charge passes between them. Moments or a larger reconstruction could open a gap and lower the energy.", "The band edges in HSE06 rest on its gap for the crystal, of 1.62 eV. In our tests on eight semiconductors of Ru or Ir, HSE06's gaps were 0.3 eV wider than measured on average, and r²SCAN's were the nearer in six.", "HSE06 was run on a mesh that is coarse for a slab with no gap, so its band edges are less sure.", "Another cut of this face gives 2.08 J/m², as the mean of its two sides.", "Another cut of this face gives 1.96 J/m²."]}, "run_times": {"this_property": ["The learned potential PET-OMat, first guess at the structure, which DFT may not use (4 atoms): 13 s on 4 vCPUs (AMD EPYC).", "The learned potential PET-OMat, screening and relaxations of candidate slabs, 3 runs (at most 128 atoms): from 29 s (1 face) to 1.7 min (8 faces) on 16 vCPUs (AMD EPYC), summing to 3.0 min.", "r²SCAN relaxation in a fixed cell, 16 runs (cell with vacuum): from 14 s (16 atoms, 81 k-points, 3 steps) to 2.2 min (56 atoms, 45 k-points, 6 steps) on 16 vCPUs (AMD EPYC), summing to 14 min.", "r²SCAN relaxation in a fixed cell, 2 runs (16 k-points, cell with vacuum): 18 s (16 atoms, 6 steps) and 31 s (20 atoms, 5 steps) on 4 vCPUs (AMD EPYC).", "r²SCAN single point, 21 runs: from 17 s (40 atoms, 15 k-points, cell with vacuum) to 1.9 min (56 atoms, 91 k-points, cell with vacuum) on 16 vCPUs (AMD EPYC), summing to 18 min.", "r²SCAN single point, 15 runs: from 8 s (4 atoms, 175 k-points) to 62 s (4 atoms, 3,510 k-points) on 4 vCPUs (AMD EPYC), summing to 6.8 min.", "HSE06 single point with band energies (4 atoms, 6×6×6 k-mesh, bands at 2 k-points): 11 s on 16 vCPUs (AMD EPYC).", "r²SCAN single point with band energies, 2 runs (4 atoms, bands at 1 k-point): 6 s (6×6×6 k-mesh) and 6 s (5×5×5 k-mesh) on 4 vCPUs (AMD EPYC).", "HSE06 single point, 6 runs (cell with vacuum): from 30 s (16 atoms, 25 k-points) to 3.4 min (40 atoms, 16 k-points) on 16 vCPUs (AMD EPYC), summing to 10 min.", "Together these used 13 vCPU-hours.", "These runs were for 6 cuts of its faces together."]}}